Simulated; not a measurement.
{"series": "Capture at the levels of Au_Si–O_i in silicon", "what_changes": "the charge", "about": "These values are gathered from the members' own records, and the series may have further members that aren't given here. A pair of members is compared in the methods that have both. The methods disagree on it if two put it in opposite orders, each by more than any stated margin, and it's otherwise too close to tell if one is within that margin. Signs are counted likewise. A percentage is null where the mean size is within the margin. Agreement between methods doesn't show that they're right.", "quantities": [{"quantity": "the level above the valence band, in eV", "methods_and_checks": ["DFT, in supercells of 120 to 224 sites, with the screened hybrid HSE06, r²SCAN with 1/ε∞ of exact exchange (DD-r²SCAN), the middle-range hybrid HISS and plain r²SCAN. Each has its own band edges and its own curves, along the line between the two charges' minima. A small v is a vacancy. HSE06's levels passed their lab check, missing 55 measured ones, mostly in Si, Ge and GaN, by 0.13 eV on average (10% of the gap), while HISS's and r²SCAN's failed it. HSE06's differences within a host missed by 0.14 eV, nearly their own mean size, its only three in oxides were about 0.4 eV too shallow, and no gate oxide or silicon nitride was checked."], "members": [{"member": "(+1/0)", "HSE06": 0.28, "DD-r²SCAN": 0.26, "HISS": 0.36, "r²SCAN": 0.14}, {"member": "(0/-1)", "HSE06": 0.71, "DD-r²SCAN": 0.71, "HISS": 0.87, "r²SCAN": 0.54}], "agreement": {"margin": 0.03, "all methods": {"on_each_member's_sign": {"agree": 2, "disagree": 0}, "on_each_pair's_order": {"disagree": 0}}, "DD-r²SCAN against HSE06": {"on_each_member's_sign": {"agree": 2, "disagree": 0}, "on_each_pair's_order": {"disagree": 0}, "mean_difference": -0.01, "mean_absolute_difference_as_percent_of_the_mean_size": 2.0, "mean_absolute_difference_in_changes_between_members_as_percent_of_their_mean_size": 4.7}, "HISS against HSE06": {"on_each_member's_sign": {"agree": 2, "disagree": 0}, "on_each_pair's_order": {"disagree": 0}, "mean_absolute_difference_as_percent_of_the_mean_size": 24.2, "mean_absolute_difference_in_changes_between_members_as_percent_of_their_mean_size": 18.6}, "r²SCAN against HSE06": {"on_each_member's_sign": {"agree": 2, "disagree": 0}, "on_each_pair's_order": {"disagree": 0}, "mean_difference": -0.155, "mean_absolute_difference_as_percent_of_the_mean_size": 31.3, "mean_absolute_difference_in_changes_between_members_as_percent_of_their_mean_size": 7.0}}}, {"quantity": "the mean of the two charges' relaxation energies, in eV", "methods_and_checks": ["DFT, in supercells of 120 to 224 sites, with the screened hybrid HSE06, r²SCAN with 1/ε∞ of exact exchange (DD-r²SCAN), the middle-range hybrid HISS and plain r²SCAN. Each has its own band edges and its own curves, along the line between the two charges' minima. A small v is a vacancy. These missed their lab check: 20 in HSE06, mostly in GaN, were too large by 0.17 eV on average (53% of their mean), as an offset and not a factor, though changes within a host were good to 28%."], "members": [{"member": "(+1/0)", "HSE06": 0.1, "DD-r²SCAN": 0.09, "r²SCAN": 0.07}, {"member": "(0/-1)", "HSE06": 0.13, "HISS": 0.14}]}, {"quantity": "the classical barrier to capturing an electron, in eV, where the level is in the gap and the curves give one under 2.5", "methods_and_checks": ["DFT, in supercells of 120 to 224 sites, with the screened hybrid HSE06, r²SCAN with 1/ε∞ of exact exchange (DD-r²SCAN), the middle-range hybrid HISS and plain r²SCAN. Each has its own band edges and its own curves, along the line between the two charges' minima. A small v is a vacancy. These missed their lab check: half of 16 in HSE06 were 0.12 to 2.3 eV where the measured activation energy is under 0.09, so a high one doesn't show that the real capture is slow."], "members": [{"member": "(+1/0)", "note": "HSE06's, DD-r²SCAN's, HISS's and r²SCAN's rest on an extended curve."}, {"member": "(0/-1)", "r²SCAN": 0.04}]}, {"quantity": "the classical barrier to capturing a hole, in eV, where the level is in the gap and the curves give one under 2.5", "methods_and_checks": ["DFT, in supercells of 120 to 224 sites, with the screened hybrid HSE06, r²SCAN with 1/ε∞ of exact exchange (DD-r²SCAN), the middle-range hybrid HISS and plain r²SCAN. Each has its own band edges and its own curves, along the line between the two charges' minima. A small v is a vacancy. These missed their lab check: half of 16 in HSE06 were 0.12 to 2.3 eV where the measured activation energy is under 0.09, so a high one doesn't show that the real capture is slow."], "members": [{"member": "(+1/0)", "note": "HISS's rests on an extended curve.", "r²SCAN": 0.03}, {"member": "(0/-1)", "note": "HSE06's, DD-r²SCAN's and HISS's rest on an extended curve."}]}]}